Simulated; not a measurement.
{"material": "amorphous SiO₂/largely crystalline HfO₂ with an oxide layer of 75% Ho and 25% Ge", "family": "dipole layers between amorphous silica and largely crystalline hafnia", "design": {"dopant": "Ho", "codopant": "Ge", "share": 25}, "added_cations_1e14_per_cm2": {"Ge": 1.81, "Ho": 5.44}, "method": "Learned potentials made this structure. NEP89 quenched the two films, and PET-MAD relaxed them, and then, with every mass set to 25 u, melted the middle of the stack at 5000 K, held it at 3200 K for 4.5 ps, cooled it to 1400 K in 9 ps and then to 100 K, and relaxed it. r²SCAN in our DFT code at 500 eV (PAW, Γ point, dipole correction) then relaxed it for up to 12 steps, towards 0.12 eV/Å. Atoms tagged 0 stayed where the potentials put them, and those tagged 2 moved as one body. The undoped stacks' and crystalline oxides' values were calculated beforehand in our DFT code, with the same PAW files. A threshold shift is the vacuum step of a blank, which is the same stack with a layer of HfO₂, less this stack's. The learned potential is poor for open 4f shells, so it melted Y in place of Ho, and only the DFT relaxation tells the two apart. There Ho is trivalent, with its 4f electrons held in the core, so their levels are left out of the gap.", "check_against_measurements": {"summary": "This method missed its check against measured shifts twice. At first, against the stack with no layer, only three of La, Al, Y, Mg and Sc had the right sign, where four were asked. The blank was brought in after that, and Ti, Ta, Sr and three lanthanides were tried, the last with Y standing in for them in the melt. Differences between layers were then 0.32 V off (root mean square), where 0.25 was allowed and predicting no change gives 0.44. Against the blank, ten of the 11 shifts were too negative, and two of the three measured as positive weren't reproduced. The most negative shift was about twice the largest reported for it, and for the four new elements with negative measured shifts, differences were no better than predicting none. So the check supports a large change's direction, and not its size. Most measured doses are unknown, and two values are inferred from abstracts. The other elements, and the gap, thickness and energy, are unchecked.", "properties": {"threshold shift": {"bar": "missed, with differences between layers 0.32 V off, where 0.25 was allowed and predicting no change gives 0.44, and two of three measured positive shifts not reproduced", "least_change_taken_as_resolved": "0.75 V"}}}, "limits": "There is no silicon channel, gate metal or fixed charge, and the layer was put at the interface by hand. The potentials have no explicit long-range electrostatics. PET-MAD's energies favour large dipoles more than r²SCAN's do, so it probably exaggerates differences between layers. The slab's free faces can set its gap. The melt's height is fixed by an assumed volume for each oxide, which the added thickness mostly repeats.", "caution": "Some of these results are doubtful; see the notes after them.", "zero_of_the_shifts": "The blank only adds HfO₂ to HfO₂, which should shift nothing, yet its vacuum step lies 0.26 ± 0.05 V from that of the stack with no layer, for an unknown cause. So the zero of these shifts is unsure by about that much, and those from the blank were mostly more negative than the measured ones.", "cells": 127, "threshold_shift_V": {"mean": -0.332, "standard_error": 0.077}, "added_thickness_angstrom": {"mean": 2.539, "standard_error": 0.025}, "slab_gap_r2SCAN_plus_HSE06_opening_eV": {"mean": 4.932, "standard_error": 0.047}, "energy_per_cation_from_crystalline_oxide_eV": {"mean": 0.047, "standard_error": 0.031}, "single_cells_shifts_V": [1.47, -1.66, -0.6, -0.85, -0.97, 1.91, 0.56, -0.5, -0.82, -1.82, 0.67, 0.78, -0.13, 0.34, 0.25, -0.68, -0.63, -0.66, -0.14, -0.16, -1.68, -2.7, -0.63, 0.01, 0.87, -0.21, -0.31, -0.87, -1.82, -0.76, 0.32, -0.47, -1.02, 0.08, 0.78, -2.15, -0.35, -0.48, -1.45, -0.84, -0.64, -0.74, -0.41, 0.26, -0.81, 0.32, -1.21, -0.22, -0.93, -1.66, 1.27, 0.89, -0.94, 0.33, 1.37, 0.01, -0.92, -0.09, -1.58, -0.24, -1.39, 0.33, 0.48, -0.42, 0.18, 0.01, 0.59, -0.43, 0.26, -0.3, -0.6, 0.55, 1.27, 0.98, -0.88, -0.45, -1.14, -0.19, -0.64, -0.45, -1.83, -0.04, -1.42, -0.43, -0.64, -0.1, 0.49, -1.16, -1.0, -0.02, -0.72, 1.45, 0.2, -0.68, -1.32, -1.44, 0.18, -1.67, -0.14, -1.27, 0.27, 0.85, -1.04, -0.05, 0.02, 0.0, -0.13, 0.11, 0.27, 0.76, -0.53, -1.69, 0.02, -0.46, -0.63, 0.08, -1.27, -0.94, -0.74, 0.13, 1.22, 0.96, -0.34, -1.77, -1.32, 1.71, -0.56], "report": "Means over 127 cells, each ± its standard error. Learned potentials melted, quenched and relaxed them, and r²SCAN relaxed their middles further.\nLeft out: 1 because the gap was under 0.2 eV.\nThreshold shift from the blank: −0.33 ± 0.08 V. Single cells scatter by 0.87 V, with quartiles of −0.88, −0.41 and +0.23 V.\nThat is a dipole of −0.12 ± 0.03 D for each added cation, counted positive where the hafnia's side is positive.\nFrom the stack with no layer, the shift would be −0.07 ± 0.08 V. The check against measurements didn't settle which zero is better.\nFormal ionic charges on the same atoms, with no electronic screening, would give −0.85 ± 0.33 V from the blank.\nIn 4 of the cells, HSE06 at fixed atoms moves the shift by −0.02 ± 0.03 V. That isn't included.\nNo measured shift was compared for Ge.\nNo measured shift was compared for Ho.\nGe: effective coordination number 4.1, with Ge–O bonds of 1.78 Å. Of its oxygens, 27% also bind Si and 54% Hf. Its depths have a standard deviation of 2.0 Å.\nHo: effective coordination number 5.2, with Ho–O bonds of 2.25 Å. Of its oxygens, 42% also bind Si and 59% Hf. Its depths have a standard deviation of 1.9 Å.\nAgainst the stack with no layer, Si–O–Si bridges change by −2.0 ± 0.2 a cell, and oxygens on just one Si by +4.2 ± 0.4. Against the blank, whose HfO₂ itself opens about two bridges, they change by +0.0 ± 0.2 and +0.1 ± 0.4.\nCells with an O–O bond: 1.\nThickness added to the stack with no layer: +2.54 ± 0.03 Å. The melt was held 2.64 Å taller, by an assumed 36.4 Å³ for each added cation with its oxygen, so this thickness mostly repeats an input.\nGap of the whole slab: 4.93 ± 0.05 eV, against 5.09 in the blank. It is r²SCAN's mean of 3.88 eV, plus the 1.06 eV that HSE06 adds in 4 of the cells.\nIn r²SCAN the highest filled state lies 95% on O, with 29% in the two unmelted outer layers. In r²SCAN the lowest empty state lies 48% on O, 39% on Hf, with 52% in the two unmelted outer layers. A state's shares are as our DFT code divides it among the atoms, and another division would give other shares.\nEnergy to take in a cation from GeO₂ (space group 136, relaxed in r²SCAN in VASP) and Ho₂O₃ (space group 206, relaxed in r²SCAN in VASP): +0.05 ± 0.03 eV. It includes what the fast quench leaves in the glass.\nThe learned potential is poor for open 4f shells, so it melted Y in place of Ho, and only the DFT relaxation tells the two apart. There Ho is trivalent, with its 4f electrons held in the core, so their levels are left out of the gap.\nr²SCAN's root mean square force on the melted atoms was 0.21 eV/Å before it relaxed them. The largest force left in a cell has a median of 0.11 eV/Å, and is at most 2.81.", "notes_on_the_results": {"known_limit": "Where our DFT code holds a lanthanide's 4f shell in the core, it uses pslibrary's PAW files with an added f projector. That projector was set by agreement with VASP, so a repeat in VASP isn't wholly independent. "}, "run_times": ["melt and quench of 2 cells with the learned potential PET-MAD, 64 runs (165 atoms): 2,125 to 6,753 s each on 4 vCPUs (AMD EPYC, Intel Xeon).", "r²SCAN relaxation in our DFT code, 128 runs (165 atoms): 125 to 867 s each on 16 vCPUs (AMD EPYC, Intel Xeon).", "HSE06 single point in our DFT code, 4 runs (165 atoms): 452 to 1,089 s each on 16 vCPUs (AMD EPYC, Intel Xeon)."]}